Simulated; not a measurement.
{"formula": "Mg3(PO4)2", "space_group": "P2_1/c", "property": "phonon spectrum", "method": {"name": "harmonic phonons by finite displacements in r²SCAN", "program": "The DFT code for the forces and phonopy 4.13 for the interpolation, with our own scripts for the force constants and sums", "known_error": "In our tests of r²SCAN on insulators without moments, the highest optical frequency at Γ, without any longitudinal shift, was typically 1.3% from the measured one (91 crystals) and the entropy at 298 K 1.2% (62), with nine in ten within about 6 and 4%, but one soft polar mode was 30% too low."}, "notes": ["The force constants are from frozen waves at 8 distinct wavevectors, on a superlattice that is at least 10 Å across.", "The LO–TO splitting is from Born charges and ε∞ found by perturbation theory with r²SCAN.", "The optical frequencies at Γ are without the shift of the longitudinal modes.", "The sums over the modes are given whether or not the crystal survives to each temperature, and leave out anharmonicity and thermal expansion.", "An instability between the calculated wavevectors could be missed, as could a weak one to a uniform strain.", "The Debye temperature is that of a Debye spectrum with the same mean frequency, and can lie far from the usual one, which rests on the sound waves.", "The dispersion's lines are in the reciprocal axes of the conventional cell, and run from Γ up to the wave that doubles the primitive cell. A point with * is interpolated, which is least sure for the lowest branches, and can make a real mode imaginary. At ζ = 0 the longitudinal modes have their shift for that direction.", "Wavevectors q are in the reciprocal axes of the conventional cell.", "The remaining notes are on the crystal's structure and ground state.", "The gap in r²SCAN is typically 20 to 30% too narrow, by our tests."], "structure": {"cell": {"a": 5.085, "b": 8.208, "c": 8.847, "beta": 120.93}, "sites": [["Mg", "2a", 0, 0, 0], ["Mg", "4e", 0.0119, 0.1435, 0.6077], ["P", "4e", 0.3364, 0.6952, 0.3011], ["O", "4e", 0.1825, 0.6354, 0.7395], ["O", "4e", 0.1922, 0.5753, 0.145], ["O", "4e", 0.26, 0.6449, 0.4417], ["O", "4e", 0.3172, 0.1988, 0.1233]], "relaxed_in": "r²SCAN", "starting_structure": "a measured one from the Crystallography Open Database"}, "values": {"has_imaginary_modes": false, "highest_frequency_cm-1": 1191, "optical_frequencies_at_gamma_cm-1": [107, 120, 135, 144, 147, 160, 171, 175, 177, 180, 193, 214, 218, 226, 231, 243, 248, 250, 257, 272, 278, 280, 282, 295, 300, 312, 323, 332, 354, 355, 358, 360, 366, 386, 388, 399, 418, 423, 425, 471, 477, 478, 479, 497, 506, 515, 525, 571, 572, 576, 582, 617, 618, 620, 620, 636, 644, 652, 663, 971, 975, 986, 989, 1020, 1022, 1031, 1057, 1069, 1074, 1075, 1080, 1089, 1090, 1109, 1146], "highest_longitudinal_frequency_at_gamma_cm-1": 1191, "frequencies_at_zone_boundary_cm-1": {"q = (1/2, 0, 0)": [60, 81, 126, 140, 145, 151, 160, 172, 180, 188, 191, 196, 200, 204, 211, 219, 223, 234, 246, 258, 260, 264, 274, 274, 274, 280, 281, 312, 318, 321, 322, 332, 360, 368, 376, 382, 389, 390, 411, 421, 436, 439, 452, 477, 483, 484, 495, 507, 511, 514, 573, 576, 583, 592, 594, 610, 621, 625, 641, 645, 648, 671, 976, 977, 978, 986, 1015, 1033, 1039, 1041, 1044, 1050, 1094, 1098, 1121, 1128, 1158, 1184], "q = (0, 1/2, 0)": [73, 73, 85, 85, 115, 115, 153, 153, 160, 160, 175, 175, 194, 194, 208, 208, 220, 220, 234, 234, 263, 263, 273, 273, 288, 288, 306, 306, 318, 318, 331, 331, 356, 356, 373, 373, 380, 380, 431, 431, 439, 439, 466, 466, 481, 481, 501, 501, 518, 518, 572, 572, 583, 583, 617, 617, 639, 639, 640, 640, 656, 656, 979, 979, 986, 986, 1026, 1026, 1062, 1062, 1073, 1073, 1081, 1081, 1115, 1115, 1126, 1126], "q = (0, 0, 1/2)": [75, 75, 88, 88, 125, 125, 145, 145, 162, 162, 177, 177, 181, 181, 207, 207, 218, 218, 234, 234, 259, 259, 273, 273, 283, 283, 304, 304, 337, 337, 354, 354, 368, 368, 369, 369, 390, 390, 396, 396, 437, 437, 466, 466, 488, 488, 502, 502, 515, 515, 570, 570, 578, 578, 613, 613, 636, 636, 647, 647, 658, 658, 973, 973, 989, 989, 1026, 1026, 1046, 1046, 1073, 1073, 1082, 1082, 1101, 1101, 1153, 1153], "q = (0, 1/2, 1/2)": [82, 82, 118, 118, 124, 124, 135, 135, 167, 167, 169, 169, 189, 189, 197, 197, 214, 214, 242, 242, 256, 256, 267, 267, 295, 295, 300, 300, 337, 337, 338, 338, 364, 364, 369, 369, 381, 381, 397, 397, 451, 451, 471, 471, 483, 483, 507, 507, 510, 510, 571, 571, 580, 580, 611, 611, 638, 638, 647, 647, 659, 659, 981, 981, 984, 984, 1036, 1036, 1039, 1039, 1071, 1071, 1083, 1083, 1112, 1112, 1140, 1140], "q = (1/2, 1/2, 0)": [91, 91, 123, 123, 151, 151, 159, 159, 165, 165, 191, 191, 202, 202, 228, 228, 237, 237, 246, 246, 268, 268, 281, 281, 285, 285, 298, 298, 317, 317, 330, 330, 361, 361, 369, 369, 400, 400, 405, 405, 418, 418, 463, 463, 485, 485, 508, 508, 524, 524, 576, 576, 586, 586, 603, 603, 622, 622, 640, 640, 660, 660, 976, 976, 982, 982, 1021, 1021, 1041, 1041, 1047, 1047, 1085, 1085, 1145, 1145, 1160, 1160], "q = (1/2, 0, 1/2)": [113, 113, 131, 131, 141, 141, 175, 175, 180, 180, 203, 203, 211, 211, 216, 216, 220, 220, 241, 241, 264, 264, 270, 270, 275, 275, 298, 298, 316, 316, 330, 330, 347, 347, 376, 376, 404, 404, 409, 409, 435, 435, 464, 464, 488, 488, 495, 495, 514, 514, 579, 579, 585, 585, 612, 612, 620, 620, 645, 645, 658, 658, 974, 974, 984, 984, 1027, 1027, 1042, 1042, 1042, 1042, 1098, 1098, 1122, 1122, 1175, 1175], "q = (1/2, 1/2, 1/2)": [129, 129, 132, 132, 136, 136, 162, 162, 179, 179, 192, 192, 204, 204, 216, 216, 220, 220, 258, 258, 262, 262, 272, 272, 286, 286, 304, 304, 314, 314, 326, 326, 362, 362, 363, 363, 400, 400, 407, 407, 418, 418, 467, 467, 479, 479, 512, 512, 521, 521, 582, 582, 586, 586, 605, 605, 620, 620, 651, 651, 651, 651, 974, 974, 984, 984, 1029, 1029, 1040, 1040, 1043, 1043, 1088, 1088, 1144, 1144, 1161, 1161]}, "dispersion_cm-1": {"(ζ, 0, 0)": {"ζ = 0": [0, 0, 0, 107, 120, 135, 144, 148, 160, 171, 175, 177, 180, 193, 214, 217, 226, 231, 243, 248, 250, 260, 272, 280, 282, 288, 295, 307, 312, 323, 342, 354, 355, 358, 362, 366, 387, 399, 402, 423, 425, 461, 471, 477, 478, 497, 503, 506, 515, 527, 572, 575, 580, 582, 617, 618, 620, 621, 636, 647, 652, 663, 971, 975, 987, 989, 1020, 1022, 1031, 1058, 1069, 1074, 1075, 1089, 1090, 1109, 1146, 1189], "ζ = 1/4*": [49, 74, 123, 131, 144, 152, 155, 174, 175, 178, 184, 187, 191, 195, 200, 215, 225, 225, 229, 231, 250, 264, 266, 271, 280, 280, 291, 308, 324, 327, 333, 336, 359, 360, 376, 379, 390, 400, 411, 419, 434, 446, 466, 471, 480, 487, 498, 500, 514, 518, 575, 577, 578, 586, 606, 612, 623, 626, 640, 644, 650, 669, 972, 975, 985, 988, 1017, 1029, 1033, 1046, 1056, 1066, 1094, 1101, 1106, 1107, 1148, 1186], "ζ = 1/2": [60, 81, 126, 140, 145, 151, 160, 172, 180, 188, 191, 196, 200, 204, 211, 219, 223, 234, 246, 258, 260, 264, 274, 274, 274, 280, 281, 312, 318, 321, 322, 332, 360, 368, 376, 382, 389, 390, 411, 421, 436, 439, 452, 477, 483, 484, 495, 507, 511, 514, 573, 576, 583, 592, 594, 610, 621, 625, 641, 645, 648, 671, 976, 977, 978, 986, 1015, 1033, 1039, 1041, 1044, 1050, 1094, 1098, 1121, 1128, 1158, 1184]}, "(0, ζ, 0)": {"ζ = 0": [0, 0, 0, 107, 120, 135, 144, 147, 160, 173, 175, 177, 180, 193, 214, 218, 226, 232, 246, 248, 250, 257, 272, 278, 280, 285, 300, 300, 323, 324, 332, 355, 356, 358, 360, 366, 387, 388, 418, 423, 425, 445, 471, 477, 479, 479, 497, 506, 516, 525, 571, 572, 575, 593, 618, 620, 621, 636, 644, 647, 652, 663, 975, 978, 985, 989, 1020, 1031, 1057, 1069, 1074, 1075, 1080, 1088, 1090, 1109, 1124, 1146], "ζ = 1/4*": [39, 44, 68, 103, 118, 126, 131, 152, 164, 166, 174, 181, 191, 201, 208, 213, 224, 226, 232, 243, 252, 266, 270, 278, 281, 288, 301, 304, 320, 326, 327, 343, 355, 357, 367, 371, 381, 386, 422, 430, 431, 441, 467, 475, 479, 481, 498, 505, 516, 523, 571, 572, 578, 589, 616, 619, 629, 637, 643, 645, 653, 661, 976, 981, 983, 989, 1022, 1030, 1058, 1068, 1071, 1074, 1080, 1083, 1104, 1111, 1123, 1140], "ζ = 1/2": [73, 73, 85, 85, 115, 115, 153, 153, 160, 160, 175, 175, 194, 194, 208, 208, 220, 220, 234, 234, 263, 263, 273, 273, 288, 288, 306, 306, 318, 318, 331, 331, 356, 356, 373, 373, 380, 380, 431, 431, 439, 439, 466, 466, 481, 481, 501, 501, 518, 518, 572, 572, 583, 583, 617, 617, 639, 639, 640, 640, 656, 656, 979, 979, 986, 986, 1026, 1026, 1062, 1062, 1073, 1073, 1081, 1081, 1115, 1115, 1126, 1126]}, "(0, 0, ζ)": {"ζ = 0": [0, 0, 0, 107, 120, 135, 144, 147, 160, 171, 175, 177, 180, 193, 215, 217, 226, 231, 243, 248, 250, 259, 272, 280, 280, 282, 295, 308, 312, 323, 354, 355, 358, 360, 366, 386, 387, 399, 399, 423, 425, 425, 471, 477, 478, 482, 497, 506, 515, 525, 572, 573, 575, 582, 617, 618, 621, 636, 641, 652, 656, 663, 971, 975, 989, 989, 1020, 1022, 1038, 1069, 1074, 1075, 1078, 1089, 1090, 1109, 1146, 1154], "ζ = 1/4*": [39, 47, 72, 99, 121, 123, 140, 149, 168, 168, 175, 179, 187, 189, 204, 213, 223, 228, 230, 240, 255, 264, 271, 273, 283, 283, 303, 305, 320, 333, 353, 359, 360, 361, 367, 382, 388, 394, 396, 408, 432, 434, 469, 471, 482, 487, 499, 505, 515, 521, 569, 574, 576, 579, 614, 615, 628, 637, 645, 650, 655, 662, 971, 974, 989, 989, 1023, 1024, 1038, 1064, 1072, 1074, 1078, 1087, 1093, 1107, 1149, 1154], "ζ = 1/2": [75, 75, 88, 88, 125, 125, 145, 145, 162, 162, 177, 177, 181, 181, 207, 207, 218, 218, 234, 234, 259, 259, 273, 273, 283, 283, 304, 304, 337, 337, 354, 354, 368, 368, 369, 369, 390, 390, 396, 396, 437, 437, 466, 466, 488, 488, 502, 502, 515, 515, 570, 570, 578, 578, 613, 613, 636, 636, 647, 647, 658, 658, 973, 973, 989, 989, 1026, 1026, 1046, 1046, 1073, 1073, 1082, 1082, 1101, 1101, 1153, 1153]}}, "density_of_states": {"bin_width_cm-1": 100, "percent_of_modes": [2, 15, 18, 14, 11, 10, 10, 0, 0, 5, 10, 5]}, "mean_frequency_cm-1": 502, "mean_frequency_by_element_cm-1": {"Mg": 332, "P": 657, "O": 527}, "debye_temperature_of_the_mean_frequency_K": 964, "widest_gap_cm-1": 299, "branch_groups": [{"branches": 50, "range_cm-1": [0, 528], "kinetic_energy_percent": {"O": 57, "Mg": 34}}, {"branches": 12, "range_cm-1": [568, 671], "kinetic_energy_percent": {"O": 71, "P": 21}}, {"branches": 4, "range_cm-1": [970, 990], "kinetic_energy_percent": {"O": 91}}, {"branches": 12, "range_cm-1": [1015, 1191], "kinetic_energy_percent": {"O": 61, "P": 38}}], "zero_point_energy_meV_per_atom": 93.4, "vibrational_free_energy_meV_per_atom": {"50 K": 93, "100 K": 93, "200 K": 87, "298 K": 75, "600 K": 8, "1000 K": -133}, "vibrational_entropy_J_per_K_mol_atoms": {"50 K": 0.5, "100 K": 2.8, "200 K": 8.8, "298 K": 14.4, "600 K": 27.7, "1000 K": 39.2}, "isochoric_heat_capacity_J_per_K_mol_atoms": {"50 K": 1.5, "100 K": 5.5, "200 K": 12.0, "298 K": 16.0, "600 K": 21.5, "1000 K": 23.5}, "isochoric_specific_heat_at_298_K_J_per_g_K": 0.793, "mean_on_site_force_constant_N_per_m": {"Mg": 184, "P": 1059, "O": 362}, "rms_displacement_along_one_axis_at_298_K_Å": {"Mg": 0.081, "P": 0.068, "O": 0.088}, "rms_displacement_along_one_axis_at_0_K_Å": {"Mg": 0.051, "P": 0.04, "O": 0.057}, "rms_displacement_by_axis_at_298_K_Å": {"Mg": {"a": 0.079, "b": 0.074, "c": 0.082}, "P": {"a": 0.064, "b": 0.067, "c": 0.071}, "O": {"a": 0.088, "b": 0.083, "c": 0.09}}}, "measured": ["The measured heat capacity is 16.39 J/(K·mol of atoms), at 298 K (quoted on the web site chemeo.com).", "The measured standard entropy is 14.55 J/(K·mol of atoms), at 298 K, by adiabatic calorimetry (quoted by Garcia-Curiel, thesis, 2013).", "A measured heat capacity is at constant pressure, and so tends to lie above one at constant volume. It also includes any share of the spins and of the conduction electrons.", "A measured entropy includes any share of the spins and of the conduction electrons, and what expansion adds, which a value at a fixed volume leaves out.", "Measured: heat capacity 213.47 J/(mol K) (298 K).", "Measured: heat capacity 213.47 J/(mol K), or 16.421 J/(K·mol of atoms) (298 K).", "Measured: standard entropy 189.2 J/(mol K) (298.15 K, adiabatic calorimetry).", "Measured: standard entropy 189.2 J/(mol K) (farringtonite, 298 K)."], "ground_state": {"method": "r²SCAN", "program": "dft", "energy_above_hull_meV_per_atom": 0, "magnetic_order": "none"}, "notes_on_the_results": {"notes": ["The zone's boundary is listed only where a wave doubles the cell. The softest mode there has 54% of its kinetic energy on O, 26% on Mg and 20% on P, and moves the atoms mostly along c. O moves furthest."]}, "run_times": {"this_property": ["r²SCAN single point, 43 runs (26 atoms, 32 k-points): 14 to 49 s each on 4 vCPUs, summing to 17 min.", "r²SCAN single point, 143 runs (52 atoms, 16 k-points): 11 to 32 s each on 16 vCPUs (AMD EPYC), summing to 41 min.", "r²SCAN DFPT permittivity and Born charges with their ground state (26 atoms, 36 k-points, further k-points of its own for the field's response): 14 s on 16 vCPUs (AMD EPYC).", "phonopy, phonon spectrum and thermal properties from given force constants (26 atoms): 21 s on 4 vCPUs (Intel Xeon).", "phonopy, phonon density of states from given force constants (26 atoms): 6 s on 4 vCPUs (Intel Xeon).", "phonopy, phonon dispersion from given force constants (26 atoms): 2 s on 4 vCPUs (Intel Xeon).", "Together these used 12 vCPU-hours."]}}